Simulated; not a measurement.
{"formula": "Ba2AlV2F11", "space_group": "P3_2", "property": "band gap and magnetic moments under pressure", "method": {"name": "r²SCAN+U (U = 1 eV on V), from cells of slightly less and more volume with the shape and atoms relaxed, at 0 K", "program": "dft", "known_error": "In our tests of r²SCAN on nine mostly stiff crystals without moments, the gap's dE/d ln V was on average 1.0 eV from the measured one and its dE/dP 7 meV per GPa, though a soft crystal's error per GPa can be many times that, and those tests say nothing of a magnet's slopes."}, "notes": ["The remaining notes are on the crystal's structure and ground state.", "In our tests on five chlorides and bromides, the gap in r²SCAN with a U was up to 1.5 eV too narrow. We have tested no fluoride, whose gap may be several eV too narrow.", "r²SCAN+U can choose the wrong magnetic order, or give one to a crystal that really has none."], "values": {"gap_slope_with_pressure_meV_per_GPa": 23.1, "gap_slope_with_log_volume_eV": -1.25, "least_direct_gap_slope_with_log_volume_eV": -2.41, "log_moment_slope_with_log_volume": 0.08, "hydrostatic_bulk_modulus_GPa": 53.9}, "structure": {"cell": {"a": 7.365, "c": 14.222}, "sites": [["Ba", "3a", 0.0089, 0.1352, 0], ["Ba", "3a", 0.1604, 0.5201, 0.5319], ["Al", "3a", 0.4977, 0.1667, 0.1271], ["V", "3a", 0.0125, 0.6747, 0.1193], ["V", "3a", 0.4406, 0.1542, 0.6111], ["F", "3a", -0.0124, 0.6011, 0.258], ["F", "3a", 0.0236, 0.7571, 0.9795], ["F", "3a", 0.1021, 0.4226, 0.8353], ["F", "3a", 0.135, 0.0317, 0.8225], ["F", "3a", 0.1465, 0.3552, 0.309], ["F", "3a", 0.1517, 0.5061, 0.0809], ["F", "3a", 0.2959, 0.2314, 0.1358], ["F", "3a", 0.4334, 0.0722, 0.0137], ["F", "3a", 0.4143, 0.2658, 0.469], ["F", "3a", 0.548, 0.225, 0.7568], ["F", "3a", 0.5462, 0.2362, 0.2503]], "relaxed_in": "r²SCAN+U (U = 1 eV on V)", "starting_structure": "a calculated one from the Materials Project"}, "ground_state": {"method": "r²SCAN+U", "program": "dft", "energy_above_hull_meV_per_atom": 44, "band_gap_eV": 2.73, "magnetic_order": "ferrimagnetic"}, "notes_on_the_results": {"notes": ["With 2% less and more volume (steps of 0.02 in ln V), and the shape and atoms relaxed, in the same magnetic order, the pressure changes by +1.15 and −1.01 GPa, which is a bulk modulus of 53.9 GPa. Each 1% of volume changes a by 0.12% and c by 0.75%.", "The r²SCAN+U gap changes by +21 meV when squeezed and by −29 meV when stretched, so dE/d ln V is −1.25 eV and dE/dP is 23.1 meV per GPa.", "The least direct gap changes by +45 meV when squeezed and by −51 meV when stretched, so its dE/d ln V is −2.41 eV and its dE/dP is 44.7 meV per GPa.", "The integral of the spin density's size, which is 0.38 μB per atom, changes by −0.18% when squeezed and by +0.16% when stretched, so d ln m/d ln V is 0.08.", "The remaining notes are on the crystal's structure and ground state.", "Its opposed V moments are equal, as in an antiferromagnet, and it counts as ferrimagnetic only because no symmetry relates their sites."]}, "run_times": {"this_property": ["r²SCAN+U relaxation in a fixed cell, 5 runs (48 atoms, 75 k-points, spin-polarised): from 2.1 min to 3.9 min (both of those: 2 steps) on 16 vCPUs (Intel Xeon), summing to 16 min.", "r²SCAN+U single point with band energies, 3 runs (48 atoms, 75 k-points, bands at 9 k-points, spin-polarised): 89 s to 1.8 min each on 16 vCPUs (Intel Xeon), summing to 4.8 min.", "Together these used 5.5 vCPU-hours."]}}